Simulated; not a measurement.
{"formula": "HfTaSn", "space_group": "I4/mmm", "property": "surface energy and work function", "of": {"face": "(1 1 0)", "terminations": ["HfSn, with Ta at 1.43 Å beneath it as cut", "Ta, with HfSn at 1.43 Å beneath it as cut"]}, "method": {"name": "r²SCAN on a slab", "program": "dft", "known_error": "In our r²SCAN tests, work functions were 0.2 eV too low on average and up to 0.7 (37 faces of 16 crystals), and five elements' mean surface energies within 21% of measurement; compounds' are untested."}, "notes": ["The surface stress is rough: in our test on one face of a metal, it went from 0.8 to 1.9 N/m with the mesh and the thickness.", "The slab's two sides differ, so its energy and stress are their means, and any pair of numbers is in the order of the terminations.", "The slab is bare and stoichiometric. A learned potential (PET-OMat) chose its cut and starting positions, from which r²SCAN relaxed it, with its middle held. A reconstruction may have been missed, and no other thickness was tried.", "The values leave out spin–orbit coupling."], "structure": {"cell": {"a": 4.055, "c": 15.171}, "sites": [["Hf", "4e", 0, 0, 0.1679], ["Ta", "4c", 0, 0.5, 0], ["Sn", "4e", 0, 0, 0.3604]], "relaxed_in": "r²SCAN", "starting_structure": "a calculated one from the Alexandria database", "slab": {"atoms": 30, "thickness_A": 14.3, "surface_cell": {"a": 5.73, "b": 8.11, "gamma": 110.7}}}, "values": {"mean_surface_energy_J_per_m2": 1.8, "work_function_eV": [4.34, 3.99], "mean_tensile_surface_stress_averaged_over_directions_N_per_m": 1.7, "outer_atoms_move_out_from_slab_middle_A": [{"Sn": 0.2, "Hf": -0.22}, {"Ta": -0.24}]}, "ground_state": {"method": "r²SCAN", "program": "dft", "energy_above_hull_meV_per_atom": 11, "magnetic_order": "none"}, "notes_on_the_results": {"notes": ["The cut breaks 9.2 Hf–Sn (2.90 Å), 9.2 Hf–Ta (3.26 Å), 9.2 Ta–Sn (2.93 Å), 4.6 Hf–Hf (3.80 Å) and 4.6 Ta–Ta (2.87 Å) bonds per nm², for the two new faces together.", "Another cut of this face gives 1.75 J/m²."]}, "run_times": {"this_property": ["The learned potential PET-OMat, first guess at the structure, which DFT may not use (6 atoms): 9 s on 4 vCPUs (AMD EPYC).", "The learned potential PET-OMat, screening and relaxations of candidate slabs, 3 runs (at most 112 atoms): from 42 s (1 face) to 3.0 min (12 faces) on 16 vCPUs, summing to 4.5 min.", "r²SCAN relaxation in a fixed cell, 6 runs (cell with vacuum): from 12 s (12 atoms, 81 k-points, 5 steps) to 3.8 min (48 atoms, 25 k-points, 6 steps) on 16 vCPUs, summing to 13 min.", "r²SCAN single point, 4 runs: from 53 s (12 atoms, 196 k-points, cell with vacuum) to 2.4 min (6 atoms, 1,666 k-points) on 4 vCPUs (Intel Xeon), summing to 6.7 min.", "r²SCAN single point, 6 runs: from 99 s (12 atoms, 833 k-points) to 5.3 min (48 atoms, 49 k-points, cell with vacuum) on 16 vCPUs (Intel Xeon), summing to 18 min.", "Together these used 10 vCPU-hours.", "These runs were for 6 cuts of its faces together."]}}